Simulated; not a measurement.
{"formula": "CsTi3Bi5", "space_group": "P6/mmm", "property": "the elastic constants, and the bulk, shear and Young's moduli", "method": {"name": "small strains, starting from the crystal as relaxed in LAK", "program": "VASP 6.6.1", "run_in": "LAK", "as_run": ["VASP strained the relaxed crystal, in LAK."], "by_quantity": ["bulk modulus: LAK, Hill's mean"], "in_general": "The cell is strained slightly along each independent direction, its atoms are relaxed, and the elastic constants are read from the stresses, in the ground state's own method and magnetic order. The moduli are Hill's means for a dense polycrystal at 0 K. They say how a perfect crystal gives at first, and nothing of when it yields or breaks. Our DFT code, VASP or ABINIT gives the forces and stresses, and our own scripts fit the constants to them. Outside our DFT code they also relax the atoms, and they correct VASP's stress for its cutoff."}, "notes": ["VASP strained the relaxed crystal, in LAK."], "caution": "Some of these results are doubtful; see the notes after them.", "structure": {"cell": {"a": 5.924, "c": 9.882}, "sites": [["Cs", "1a", 0, 0, 0], ["Ti", "3g", 0.5, 0, 0.5], ["Bi", "1b", 0, 0, 0.5], ["Bi", "4h", "1/3", "2/3", 0.2503]], "relaxed_in": "LAK", "starting_structure": "a calculated one from the Open Quantum Materials Database"}, "values": {"bulk_modulus_in_GPa": 24, "shear_modulus_in_GPa": 13, "Young's_modulus_in_GPa": 34}, "notes_on_the_results": {"notes": ["Elastic constants in GPa (atoms relaxed under strains of about 2%, x along a and y in the plane of a and b): C₁₁ = 74.0, C₁₂ = 29.2, C₁₃ = 11.6, C₃₃ = 19.4, C₄₄ = 8.0.", "A polycrystal, by Hill's mean: bulk modulus 24.2 GPa, shear modulus 13.3 GPa, Young's modulus 33.7 GPa, Poisson's ratio 0.27. The crystal is so anisotropic that the mean is only a rough guide, since Reuss's and Voigt's bounds put the bulk modulus between 18.2 and 30.2 GPa and the shear modulus between 11.3 and 15.4 GPa.", "A strain moves atoms by up to 0.07 Å, so a constant may depend on the strain's size."]}, "run_times": {"this_calculation": ["The learned potential PET-OMat, finite-difference Hessian to precondition DFT's relaxation, 5 runs (9 atoms): 7 to 10 s each on 4 vCPUs, summing to 43 s.", "VASP, LAK relaxation in a fixed cell for the elastic constants, 3 runs (9 atoms, 600 k-points): from 13 min (2 steps) to 22 min (3 steps) on 16 vCPUs (AMD EPYC), summing to 54 min.", "VASP, LAK relaxation in a fixed cell for the elastic constants, 2 runs (9 atoms, 600 k-points, 5 steps): 30 to 79 min each on 32 vCPUs (AMD EPYC).", "VASP, LAK single point for the elastic constants (9 atoms, 600 k-points): 7.6 min on 16 vCPUs (AMD EPYC).", "Together these used 75 vCPU-hours."]}}